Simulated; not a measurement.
{"formula": "Cs2OsBrCl5", "space_group": "I4mm", "property": "refractive index and optical absorption", "method": {"name": "r²SCAN+rVV10 by independent particles, moved to HSE06's gap, without excitons, local fields, phonons or spin–orbit coupling", "program": "dft", "known_error": "We have no test on magnets, and in our tests on 54 other crystals with direct gaps over 1.2 eV, it missed the refractive index measured below the gap by 3% on average."}, "notes": ["Spin–orbit coupling, which is left out, may change the gap and this spectrum.", "The onsets share the error of HSE06's gap. In our one test on a magnet of a 4d or 5d metal HSE06's gap was about 2 eV wider than the measured one, and in 44 magnetic insulators of 3d metals it missed by 0.7 eV on average.", "The remaining notes are on the crystal's structure and ground state.", "Without a U, the gap in r²SCAN+rVV10 of a compound with moments on an open d shell can be several times too narrow.", "The magnetic orders were compared without spin–orbit coupling, which is strong on Os, and can change which is lowest.", "r²SCAN+rVV10 can choose the wrong magnetic order, or give one to a crystal that really has none."], "caution": "Some of these results are doubtful; see the notes after them.", "values": {"refractive_index_at_long_wavelengths": 1.94, "electronic_permittivity": 3.77, "refractive_index_at_589_nm": 1.99, "refractive_index_at_589_nm_by_polarisation": {"across c": 1.99, "along c": 1.98}, "birefringence_at_long_wavelengths": 0.064, "birefringence_at_589_nm": 0.365, "abbe_number": null, "onset_of_direct_absorption_at_1_per_μm_eV": 1.66, "onset_above_band_gap_eV": 0.18, "onset_of_direct_absorption_at_10_per_μm_eV": 1.74, "direct_absorption_at_589_nm_per_μm": 0.068, "efficiency_of_an_ideal_solar_cell_0.5_μm_thick_by_direct_absorption_percent": 14.5}, "structure": {"cell": {"a": 7.235, "c": 10.18}, "sites": [["Cs", "4b", 0, 0.5, 0], ["Os", "2a", 0, 0, 0.2498], ["Br", "2a", 0, 0, 0.004], ["Cl", "2a", 0, 0, 0.4822], ["Cl", "8c", 0.2288, 0.2288, 0.25]], "relaxed_in": "r²SCAN+rVV10", "starting_structure": "a calculated one from the Alexandria database"}, "ground_state": {"method": "r²SCAN+rVV10", "program": "dft", "energy_above_hull_meV_per_atom": 2, "magnetic_order": "antiferromagnetic", "kind_of_order_is_decided_in_this_method": false}, "notes_on_the_results": {"notes": ["Every transition is moved up by 1.15 eV, which makes the least direct gap 1.49 eV, as in HSE06. That is also its band gap.", "The transition across r²SCAN+rVV10's least direct gap is forbidden or nearly so: its Kane energy 2|p|²/m is under 0.01 eV. No transition at that point up to 3.0 eV higher has a mean Kane energy of 1 eV.", "Some polarisation reaches 1 per μm at 1.65 eV, and each has done so by 2.17 eV. But they don't all reach it at once until 2.80 eV. By axis, it is first reached at 1.66 eV across c and 1.67 eV along c.", "Up to 8 eV, the mean ε₂, smoothed by 0.1 eV, has 6 peaks, of which the lowest in energy and the most prominent are 1.4 at 1.8 eV, 0.50 at 2.2 eV, 2.8 at 4.2 eV and 2.9 at 5.9 eV.", "Light of 589 nm lies above the direct gap, so the index there is the real part of a complex one, which we haven't tested and which can change fast with the wavelength. The mean index rises by 0.2549 from 656 to 486 nm, for an Abbe number of 3.9, which doesn't count, since the crystal absorbs at or near those wavelengths.", "Sunlight (AM1.5G) offers 29.5 mA/cm² above the band gap of 1.49 eV, of which a film 500 nm thick on a mirror, with no reflection at its front, absorbs 13.5. With only the radiative loss of a perfect absorber with that gap, a film's efficiency would be 14.5%. That is as uncertain as the absorption near the edge.", "The shift exceeds the gap that it corrects, so the strength of the absorption near the edge is uncertain. Where that absorption is strong, the index is uncertain too, even at long wavelengths. In a magnet one shift for all transitions is crude, and those within an ion's own shell, which colour many such crystals, are missing. Its magnetic order, with its orbitals, has less symmetry than the given structure, and so adds to any difference between polarisations. Domains, or warmth, would average that part out. If p, d or f levels of Os form a band edge, spin–orbit coupling mixes them, which can brighten a weak or forbidden transition, though not one that parity forbids, and can shrink the spread between polarisations.", "The order of its spins splits polarisations that the given structure makes alike, so the spread of the onsets is unsure, and the birefringence may owe something to that order.", "The remaining notes are on the crystal's structure and ground state.", "The magnetic order is undecided, since the lowest states are too close to rank with confidence.", "By the formula's charges, its Os has four 5d electrons, and in an octahedron spin–orbit coupling usually leaves such an ion with no moment (J = 0). So the real crystal may well have no moments on Os, and no order of them. In our tests K₂OsBr₆ and Ba₂YIrO₆ kept their moments even with the coupling, though both are really non-magnetic (Warzanowski et al., doi:10.1103/PhysRevB.108.125120, 2023; and Hammerath et al., arXiv:1707.06027, 2017)."]}, "run_times": {"this_property": ["HSE06 single point with band energies (18 atoms, 15 k-points, bands at 5 k-points, spin-polarised): 47 s on 16 vCPUs (AMD EPYC).", "r²SCAN+rVV10 single point with independent-particle optics (18 atoms, 108 k-points, 180 bands, k·p interpolation between the k-points, spin-polarised): 77 s on 16 vCPUs (AMD EPYC).", "r²SCAN+rVV10 single point with independent-particle optics (18 atoms, 108 k-points, 1 k-point for the optics, 34 empty bands, spin-polarised): 74 s on 16 vCPUs (AMD EPYC).", "Together these used 53 vCPU-minutes."]}}